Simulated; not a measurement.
{"formula": "Mg4Zn2In5", "space_group": "P2/m", "property": "optical response and colour of a metal", "method": {"name": "r²SCAN", "program": "dft", "known_error": "In our tests on 21 metals, its reflectance near 633 nm missed the measured one by 4 percentage points in the median, but by 19 to 28 in copper, TiN and AuAl₂, and in an earlier test by 38 in VN."}, "notes": ["The spectrum is that of independent particles, without local fields or spin–orbit coupling. The free electrons' damping isn't calculated, but taken as 0.1 eV. The transitions between bands are smeared by 0.1 eV, and their lifetimes, which would smooth peaks and dips, are left out.", "A reflectance is a flat surface's at normal incidence, and the colour is that of its mirror reflection in daylight. They and ε are means over polarisations. The film is free-standing and has that mean ε, and the sunlight is AM1.5G. The sphere is far smaller than the wavelength, and a value for a range is a mean over photon energy. The dip is the lowest clear local minimum from 390 to 750 nm, and its place is only rough.", "The lowest plasmon is taken as the first energy at which ε₁ rises through zero with an ε₂ under 2, or under 5 if that zero is sharp. The strongest peak of energy loss can lie far higher. Over 8 eV ε₁ often grazes zero, so the plasmon can be many eV wide, and another zero could have counted. Its energy hasn't been tested against measurement."], "structure": {"cell": {"a": 7.75, "b": 3.246, "c": 9.449, "beta": 93.37}, "sites": [["Mg", "2m", 0.2625, 0, 0.5753], ["Mg", "2m", 0.3037, 0, 0.1374], ["Zn", "2n", 0.4279, 0.5, 0.3747], ["In", "1b", 0, 0.5, 0], ["In", "2n", 0.0536, 0.5, 0.3302], ["In", "2n", 0.3507, 0.5, 0.856]], "relaxed_in": "r²SCAN", "starting_structure": "a calculated one from the Alexandria database"}, "values": {"unscreened_plasma_energy_of_free_electrons_eV": 7.49, "least_unscreened_plasma_energy_over_polarisations_eV": 6.77, "polarisation_of_plasmon_and_onset": "in the direction in which the crystal conducts best", "lowest_plasmon_eV": 11.58, "interband_onset_eV": null, "reflectance_percent": {"450 nm": 81, "550 nm": 85, "633 nm": 87, "650 nm": 88}, "permittivity_at_633_nm": {"ε1": -33, "ε2": 15}, "dip_in_reflectance": {"wavelength_nm": 480, "reflectance_percent": 81}, "interband_ε2": {"0.5 eV": 166, "0.75 eV": 113, "1 eV": 69, "1.25 eV": 40, "1.5 eV": 26, "2 eV": 14, "3 eV": 7.1, "5 eV": 1.5}, "plasmonic_quality_−ε1/ε2_at_633_nm": 2.2, "colour_CIELAB": {"L*": 94, "a*": 1, "b*": 3, "C*": 3}, "sunlight_absorbed_by_an_opaque_piece_percent": 13, "daylight_through_a_10_nm_film_percent": 18, "width_of_hyperbolic_range_eV": 0.0, "absorption_of_a_small_sphere_in_water_um2_per_um3": {"400 to 700 nm": 7.0, "700 to 1350 nm": 1.0}, "mean_interband_ε2_from_800_to_2500_nm": 76}, "ground_state": {"method": "r²SCAN", "program": "dft", "energy_above_hull_meV_per_atom": 33, "magnetic_order": "none"}, "notes_on_the_results": {"notes": ["The free electrons' plasma energy is 7.49 eV (8.3 along b, 7.3 at 15° from a and 6.8 at 19° from c). The plasmon is given for light polarised in the direction in which the crystal conducts best. With the transitions between bands, the lowest plasmon lies at 11.58 eV, where that polarisation's ε₁ rises through zero and ε₂, with the free electrons' part, is 0.19.", "For light polarised in the direction in which the crystal conducts best, the ε₂ of the transitions between bands is already over 1 at 0.3 eV, the lowest energy that is looked at, so no onset is given. A clear window, in which it stays under 1 just above the plasmon, is looked for only where the plasmon lies under 5 eV.", "At 633 nm, depending on the polarisation, the reflectance runs from 86 to 88%, a contrast of 2 points.", "The absorption of a small sphere of it in water has no strong, clear peak between 0.5 and 5 eV, but rises to 111 μm² per μm³ by 5 eV. The sphere's plasmon needs ε₁ near −3.5 and a small ε₂."]}, "run_times": {"this_property": ["r²SCAN single point with independent-particle optics (11 atoms, 264 k-points, 132-point k-mesh for the optics, 135 bands, k·p interpolation between the k-points): 51 s on 16 vCPUs (AMD EPYC)."]}}